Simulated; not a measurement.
{"formula": "Li8HfO6", "space_group": "R-3", "property": "band gap", "method": {"name": "HSE06, without phonons or spin–orbit coupling, but for the values that name the coupling", "program": "dft"}, "notes": ["The change that spin–orbit coupling makes to the gap is from HSE06 made self-consistent with it.", "Coordinates of k are in the reciprocal axes of the conventional cell."], "values": {"band_gap_eV": 7.14, "gap_type": "indirect", "valence_top_at": "Γ", "conduction_bottom_at": "zone-boundary point k = (0, 0.5, 1)", "least_direct_gap_eV": 7.42, "least_direct_gap_at": "Γ", "band_gap_with_spin_orbit_eV": 7.11, "least_direct_gap_with_spin_orbit_eV": 7.4}, "structure": {"cell": {"a": 5.443, "c": 15.354}, "sites": [["Li", "6c", 0, 0, 0.3445], ["Li", "18f", 0.0183, 0.3744, 0.8783], ["Hf", "3a", 0, 0, 0], ["O", "18f", 0.011, 0.3163, 0.0813]], "relaxed_in": "r²SCAN", "starting_structure": "a calculated one from the Materials Project"}, "ground_state": {"method": "r²SCAN", "program": "dft", "energy_above_hull_meV_per_atom": 0, "band_gap_eV": 6.04, "band_gap_with_spin_orbit_eV": 6.01, "magnetic_order": "none"}, "notes_on_the_results": {"on_the_method": {"known_error": "In our tests on 19 crystals other than halides to which it gave over 6 eV, HSE06 missed the measured gap, mostly an edge of absorption, by 0.65 eV on average, and was usually too narrow."}}, "run_times": {"this_property": ["HSE06 single point with band energies, 2 runs (15 atoms): 5 s (3×3×3 k-mesh, bands at 1 k-point) and 25 s (50 k-points, bands at 4 k-points) on 16 vCPUs.", "HSE06+SOC single point with band energies (15 atoms, 3×3×3 k-mesh, bands at 1 k-point): 27 s on 16 vCPUs (AMD EPYC).", "Together these used 15 vCPU-minutes."]}}